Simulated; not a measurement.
{"formula": "In3AsSe6", "space_group": "P-1", "property": "orbital make-up of the electronic states", "method": {"name": "r²SCAN+rVV10, with Löwdin's projections of the states", "program": "our DFT code", "known_error": "In our tests on 61 crystals, our DFT code and VASP agreed within 0.05 eV on a centre and 1 point on a share nine times in ten, but another choice of orbitals often changes a share by 10 to 60% of itself, and typically moves a centre by 0.1 eV, or by 0.3 for an early metal's d and 0.7 for a metal's p."}, "notes": ["Our DFT code projects the states on free atoms' orbitals, made orthogonal by Löwdin's method, and our own script averages over energy, so counts and shares are approximate.", "A shell's centre is the mean energy of the middle 80% of its filled states, over all its element's atoms, and its marks are the means around their 10% and 90% points. Its count includes its share of the bonds, so a formally empty shell has one too.", "Energies are from the valence-band top, and states are counted down to −17 eV. A shell may have gaps between its marks, so its centre is a mean and needn't be a level. Weight in a distant band can pull a mark far out, and the centre too.", "The shares of the highest filled and the lowest empty state are means over any states that are degenerate with them. Those within 0.3 eV can differ, since a flatter band nearby can outweigh that state.", "The rest of the states lies in shells that aren't named, such as most elements' outer s, or in no orbital, as between the atoms.", "These states are calculated without spin–orbit coupling, which would split In 5p and Se 4p."], "caution": "The crystal's structure or ground state is in some doubt; see the notes after the results.", "structure": {"cell": {"a": 4.043, "b": 11.41, "c": 12.851, "alpha": 108.5, "beta": 92.4, "gamma": 102.27}, "sites": [["In", "2i", 0.0411, 0.1721, 0.1185], ["In", "2i", 0.2369, 0.6769, 0.2775], ["In", "2i", 0.347, 0.6409, 0.6429], ["As", "2i", 0.1261, 0.0899, 0.7663], ["Se", "2i", 0.0459, 0.192, 0.3383], ["Se", "2i", 0.2651, 0.5461, 0.4054], ["Se", "2i", 0.2572, 0.9506, 0.0939], ["Se", "2i", 0.2898, 0.3358, 0.8579], ["Se", "2i", 0.2704, 0.9144, 0.3806], ["Se", "2i", 0.3694, 0.6657, 0.8599]], "relaxed_in": "r²SCAN+rVV10", "starting_structure": "a calculated one from the Alexandria database"}, "values": {"filled_shells": {"In 5s": {"electrons_per_atom": 1.0, "centre_eV": -5.92, "lower_mark_eV": -11.9, "upper_mark_eV": -3.6}, "In 5p": {"electrons_per_atom": 1.6, "centre_eV": null, "lower_mark_eV": null, "upper_mark_eV": -1.6}, "As 4s": {"electrons_per_atom": 1.9, "centre_eV": -10.0, "lower_mark_eV": -14.3, "upper_mark_eV": -1.8}, "As 4p": {"electrons_per_atom": 2.7, "centre_eV": null, "lower_mark_eV": null, "upper_mark_eV": -1.5}, "Se 4p": {"electrons_per_atom": 4.4, "centre_eV": -2.4, "lower_mark_eV": -5.3, "upper_mark_eV": -0.7}}, "shares_within_0.3_eV_of_the_valence_band_top_percent": {"Se 4p": 79, "As 4s": 9, "As 4p": 7, "In 5p": 2, "the rest": 2}, "shares_within_0.3_eV_of_the_conduction_band_bottom_percent": {"In 5s": 36, "Se 4p": 35, "As 4p": 10, "In 5p": 9, "As 4s": 1, "the rest": 10}, "shares_of_the_highest_filled_state_percent": {"Se 4p": 79, "As 4s": 9, "As 4p": 8, "In 5p": 2, "the rest": 2}, "shares_of_the_lowest_empty_state_percent": {"In 5s": 38, "Se 4p": 33, "As 4p": 10, "In 5p": 7, "As 4s": 1, "the rest": 11}}, "ground_state": {"method": "r²SCAN+rVV10", "program": "our DFT code", "energy_above_hull_meV_per_atom": 35, "magnetic_order": "none"}, "notes_on_the_results": {"notes": ["Part of In 5p lies far down, among the s bands, which pull its lower mark down to −13.3 eV, and can pull its centre too, which comes out at −5.60 eV, so neither is given as a value.", "Part of As 4p lies far down, among the s bands, which pull its lower mark down to −10.5 eV, and can pull its centre too, which comes out at −4.06 eV, so neither is given as a value.", "The remaining notes are on the crystal's structure and ground state.", "The crystal's relaxation moved far from the starting structure.", "The crystal's strongest bonds, judged by their lengths, formed layers before its relaxation, and now form a three-dimensional network.", "At its size, the gap in r²SCAN+rVV10 is typically 20 to 40% too narrow, by our tests, and can be under half the real one."]}, "run_times": {"this_property": ["Our DFT code, r²SCAN+rVV10 single point with density of states (20 atoms, 54 k-points, 420-point k-mesh for the density of states): 1.9 min on 16 vCPUs (AMD EPYC)."]}}